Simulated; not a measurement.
{"formula": "In3AlN4", "space_group": "Cm", "property": "point defect", "of": {"defect": "interstitial H"}, "method": {"name": "r²SCAN supercell at one k-point, searched from several starting structures in PBEsol, corrected for its size, and set against HSE06's band edges", "program": "VASP 6.6.1, with our DFT code for the band edges and the permittivity, and pydefect 0.10.1 for the correction", "known_error": "Hydrogen's levels were 0.07 eV from measured ones on average in eight semiconductors; formation energies were 0.5 eV off for Schottky and Frenkel pairs, nearly all in halides, and a like calculation of neutral oxygen vacancies was 0.8 eV off."}, "notes": ["Charges from +1 to −1 were calculated, in a supercell of 72 atoms whose images lie 10.3 Å apart. There, at one mean-value k-point, away from Γ, VASP relaxed twelve defect structures with PBEsol, and then, with r²SCAN, the best at each charge that the defect held. A relaxation stops, often at its first step in the second functional, once it is predicted to gain under 4 meV more in the first or 8 meV in the second, and that gain is counted. One that runs out of steps may have up to 50 meV left. The size correction (after Kumagai and Oba) uses a static permittivity of 11.2 to 12.2 by axis.", "Only its likeliest places were calculated, so a lower one may have been missed. Only the nearest neighbours are listed, so longer bonds may be left out."], "caution": "Some of these results are doubtful; see the notes after them.", "values": {"host_band_gap_eV": 1.41, "stable_charges": [1, 0], "transition_levels": [{"charges": "+1/0", "above_valence_band_eV": 1.4, "below_conduction_band_eV": 0.01, "kind": "shallow donor"}], "formation_energy_with_fermi_level_at_valence_band_top_eV": {"+1": -0.22, "0": 1.18}, "formation_energy_with_fermi_level_in_mid_gap_eV": 0.49, "growth_for_these_energies": {"favours_the_defect": "most", "chemical_potentials_from_elements_at_0_K_eV": {"H": -0.71}, "in_equilibrium_with": ["H₂ gas at 1000 K and 1 bar"]}}, "structure": {"cell": {"a": 12.596, "b": 3.421, "c": 5.952, "beta": 117.86}, "sites": [["In", "2a", 0, 0, 0], ["In", "2a", 0.2424, 0, 0.9055], ["In", "2a", 0.4867, 0, 0.4897], ["Al", "2a", 0.7442, 0, 0.4169], ["N", "2a", 0.1964, 0, 0.2227], ["N", "2a", 0.4326, 0, 0.0973], ["N", "2a", 0.6818, 0, 0.6555], ["N", "2a", 0.9157, 0, 0.5901]], "relaxed_in": "r²SCAN", "starting_structure": "an ordered model of a disordered alloy, made by putting other elements into a structure from the Materials Project or the Crystallography Open Database and relaxing it with the learned potential PET-OMat"}, "ground_state": {"method": "r²SCAN", "program": "our DFT code", "energy_above_hull_meV_per_atom": 69, "magnetic_order": "none"}, "notes_on_the_results": {"notes": ["Aligned by the mean electrostatic potential, HSE06's valence-band top lies 0.52 eV below r²SCAN's, and its conduction-band bottom 0.14 eV above r²SCAN's, whose gap is 0.75 eV with the supercell's settings. Unless it is said below, a deep level stays put while those edges move, so its depth changes by that edge's shift.", "The level (+1/0) is shallow: no deeper state of its electron was found by a search that began in PBEsol, and a hydrogen-like model with a calculated band mass of 0.13 free-electron masses binds it by roughly 0.013 eV.", "At a charge of +1, it has 1 N at 1.04 Å.", "With the Fermi level at the valence-band top, the formation energy is 4.00 eV at a charge of −1. By these runs that charge is never stable, and in a larger cell the defect may not keep it.", "H₂ is taken as no richer than at 1000 K and 1 bar, and all else is at 0 K. With the Fermi level less than 0.22 eV above the valence-band top its energy is below zero, so it would form until it had pushed the Fermi level back.", "The remaining notes are on the crystal's structure and ground state.", "At its size, the gap in r²SCAN is typically 20 to 40% too narrow, by our tests, and can be under half the real one."]}, "run_times": {"this_property": ["Our DFT code, r²SCAN single point (8 atoms, 80 k-points): 5 s on 4 vCPUs (AMD EPYC).", "Our DFT code, HSE06 single point (8 atoms, 135 k-points): 39 s on 16 vCPUs (AMD EPYC).", "Our DFT code, r²SCAN single point with band energies (8 atoms, 225 k-points, bands at 4 k-points): 9 s on 4 vCPUs (AMD EPYC).", "Our DFT code, r²SCAN DFPT Γ-point phonons, permittivity and Born charges with their ground state (8 atoms, 384 k-points, 384-point k-mesh for the density and further k-points of its own for the field's response): 61 s on 16 vCPUs (AMD EPYC).", "pydefect, finite-size charge corrections, 12 runs: 2 s each on 4 vCPUs (Intel Xeon), summing to 24 s.", "Its runs, timed or not, include those on the perfect crystal, and any on an element, but not those behind its hull of competing phases."]}}